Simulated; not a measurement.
{"step": "CH3NH* → CH3* + NH*", "face": "tetragonal MoSi₂(112)", "about": "Part of a network of reactions for the thermal atomic layer deposition of MoSi2 on itself. The slab was cut from the crystal at rev-vdW-DF2's lattice (a = 3.215, c = 7.867 Å), and is 8.3 Å thick, with its lowest 57% of atoms held and Si outermost. In rev-vdW-DF2 it had the lowest surface energy of 19 endings of 9 low-index faces that aren't polar, each in its smallest cell, at chemical potentials midway between those of the film's equilibria with its two neighbouring solids. In rev-vdW-DF2's tests of this slab with Cl, CO and an adatom, a finer k-mesh than the energies' moved an energy of adsorption by up to 0.02 eV (1.8%), a wider cell (where the site was the same) by 0.03 eV (2.3%), and more held layers by 0.09 eV (7.4%), where the percentages are of those energies' mean size. Its outer atoms shift off their symmetric places, in patterns that lie within 0.02 eV a cell of one another. The film is taken to be this form of the crystal, though it may grow in another, or be amorphous.", "method": "Plane-wave PAW DFT in our DFT code. rev-vdW-DF2 made the structures and vibrations, from starts that learned potentials proposed, and r²SCAN+rVV10, optB88-vdW and RPBE are single points on those structures. optB88-vdW is close kin to rev-vdW-DF2, so their agreement shows little, and RPBE has no dispersion, so it binds large fragments too weakly. A star marks what is adsorbed. Each fragment is alone in its cell on a clean face, where a film that grows is crowded and rough. Energies are electronic, with no zero-point energy unless they say so. The slab is Mo24Si60, with its lowest 48 atoms held, in a cell of 1.24 nm² by 25 Å, with a dipole correction. Its k-mesh is 2×2 shifted for structures and 3×3 for energies, which are extrapolated from a Gaussian smearing of 0.2 eV. Each energy had a search for lower electronic states. rev-vdW-DF2's also tested for a magnet, and the other methods have spin only where it found one. Wavenumbers are with the slab held still, so by the reduced mass the stretch of a bond to one of its atoms is too low, by up to about half where that atom is much the lighter. Reactants and products are each at their lowest found, and apart, from runs that aren't among those timed here. Atoms count as bonded within 1.22 times the sum of their covalent radii plus 0.1 Å, and hollows of different stacking aren't told apart.", "search": "The learned potential PET-MAD began 18 scans and 40 guesses with the bonds half made, and refined the lowest, which it also tried at 24 other places. Another learned potential climbed from 32 copies of the lowest tops. DFT tried 4 of the lowest paths, and a lower one may exist. Moves between sites and conformers are taken to be faster than the step. One calculator jumped between all these structures, which is the likely cause of any warning on its trajectory's energy.", "known_errors": ["Against 15 barriers of small molecules on Ru, Rh, Ir and NiAl, derived from measurements (three are those of functionals that match molecular beams, one of them RPBE), the mean absolute error was 0.41 eV (46% of the mean size) in rev-vdW-DF2, 0.50 (55%) in r²SCAN+rVV10, 0.35 (39%) in optB88-vdW and 0.16 (18%) in RPBE. On average rev-vdW-DF2 put the 7 from the gas 0.56 eV (77%) too low, the 5 splittings on the surface 0.29 eV (31%) too low and the 3 recombinations 0.28 eV (22%) too high. In rev-vdW-DF2, 29 differences between them of over 0.2 eV (0.87 on average) were 58% off, and 86% had the right sign. So rev-vdW-DF2 missed our pass mark (0.2 eV and 25%, with differences under 50% off and 85% right in sign). RPBE met it. Trends between faces are barely tested. No measured case had a halogen, a precursor or a large ligand, or was on Mo or a silicide.", "A random 162 steps were searched again on PET-MAD alone, about three times as hard and from another seed. In rev-vdW-DF2 its top was over 0.1 eV lower (about 14% of a typical barrier) in 24, and that much higher in 11. Only 10 of the lower ones were converged saddles that lead to the products, and those were at most 0.5 eV lower.", "As a test of the program alone, VASP made r²SCAN+rVV10 single points on the same structures for 1099 steps of smaller fragments without spin. Its barriers differed from our DFT code's by a mean 0.004 eV (0.6% of their mean size), and by at most 0.03."], "outcome": "The top is a saddle that was converged on DFT's forces, with a negative curvature along its mode. DFT relaxations from its two sides gave the structures before and after it. Those could stop at 0.05 eV/Å, so either may be a shelf and no true minimum.", "top_above_the_reactants_eV": {"rev-vdW-DF2": 2.25, "r²SCAN+rVV10": 2.24, "optB88-vdW": 2.21, "RPBE": 2.41, "range": "0.20 eV, 9% of their mean size (0.04 eV without RPBE)"}, "reaction_energy_eV": {"rev-vdW-DF2": -0.83, "r²SCAN+rVV10": -0.92, "optB88-vdW": -0.86, "RPBE": -0.64, "range": "0.28 eV, 34% of their mean size (0.09 eV without RPBE)", "signs": "agree"}, "rates": {"about": "By transition-state theory, at kT/h over the highest in free energy of the top and the two sides, with no tunnelling, diffusion or count of equivalent paths. Where two fragments meet, a constant is per site, and is to be multiplied by both coverages. The adsorbate's atoms vibrate harmonically on a rigid slab, with imaginary modes and those under 50 cm⁻¹ raised to that, which understates the entropy of what is loosely bound.", "°C": [200, 300, 400], "forward": {"rev-vdW-DF2_zero_point_change_to_the_top_eV": -0.15, "rev-vdW-DF2_prefactor_over_the_top_at_300_°C_per_s": "4.5e+12", "log10_rate_constant_per_s": {"rev-vdW-DF2": [-9.8, -5.8, -2.9], "r²SCAN+rVV10": [-9.8, -5.8, -2.9], "optB88-vdW": [-9.4, -5.4, -2.7], "RPBE": [-11.5, -7.2, -4.2], "range": [2.1, 1.8, 1.5], "range_without_RPBE": [0.4, 0.4, 0.2]}}, "backward": {"rev-vdW-DF2_zero_point_change_to_the_top_eV": -0.09, "rev-vdW-DF2_prefactor_over_the_top_at_300_°C_per_s": "5.0e+13", "log10_rate_constant_per_s": {"rev-vdW-DF2": [-18.3, -12.6, -8.6], "r²SCAN+rVV10": [-19.2, -13.4, -9.3], "optB88-vdW": [-18.1, -12.5, -8.5], "RPBE": [-18.0, -12.4, -8.4], "range": [1.2, 1.0, 0.9], "range_without_RPBE": [1.1, 0.9, 0.8]}}}, "in_rev-vdW-DF2": {"apart": {"CH3NH*": "N to 1 Si", "CH3*": "C to 1 Si", "NH*": "N to 1 Mo and 2 Si"}, "along_the_path": {"before": {"eV_against_the_top_on_the_structures_mesh": -1.65, "parting_C1–N5_Å": 1.48, "bonded": "N to 2 Si"}, "top": {"eV_against_the_top_on_the_structures_mesh": 0.0, "parting_C1–N5_Å": 2.27, "bonded": "N to 1 Mo and 2 Si"}, "after": {"eV_against_the_top_on_the_structures_mesh": -3.06, "parting_C1–N5_Å": 4.29, "bonded": "C to 1 Si; N to 1 Mo and 2 Si"}}, "at_the_top": {"bonds_to_the_slab_Å": {"N5–Si(s)": [1.82, 1.85], "N5–Mo(s)": [2.56]}, "own_bonds_Å": {"C1–H2": 1.09, "C1–H3": 1.09, "C1–H4": 1.09, "N5–H6": 1.03}, "bader_charge_e": -1.24, "bader_charges_e": {"C1": -0.06, "H2": 0.04, "H3": 0.05, "H4": 0.04, "N5": -1.69, "H6": 0.4}, "work_function_eV": {"clean": 4.58, "with_it": 4.26}, "d_band_centre_of_the_bonded_atoms_when_clean_eV": -0.28, "moment_of_the_cell_μB": 0.49, "largest_move_of_a_slab_atom_Å": 0.38, "wavenumbers_cm-1": "512i 78 97 104 182 435 457 536 560 703 813 973 1360 1362 3005 3173 3176 3345", "structure_Å": "C1 0.00 0.00 2.59; H2 -1.05 0.07 2.86; H3 0.46 0.85 2.10; H4 0.64 -0.67 3.17; N5 -0.17 -1.27 0.71; H6 -0.59 -2.01 1.30; Mo(s) -0.33 -2.97 -1.19; Si(s) -1.24 -0.39 -0.47; Si(s) 1.54 -1.47 0.04"}}, "run_times": ["a search for a fragment's poses with the learned potential PET-MAD (90 atoms): 285 s on 16 vCPUs (AMD EPYC).", "a search for a step's saddles with the learned potential PET-MAD (90 atoms): 1,262 s on 16 vCPUs (AMD EPYC).", "rev-vdW-DF2 search for a saddle and its ends in our DFT code, with the learned potential PET-MAD choosing the steps, 3 runs (90 atoms): 858 to 4,658 s each on 16 vCPUs (AMD EPYC).", "rev-vdW-DF2 relaxation of a slab in our DFT code (84 atoms): 23 s on 16 vCPUs (AMD EPYC).", "rev-vdW-DF2 single point on a slab in our DFT code, with a search for lower electronic states, 4 runs (84 to 90 atoms): 16 to 480 s each on 16 vCPUs (AMD EPYC).", "r²SCAN+rVV10 single point on a slab in our DFT code, with a search for lower electronic states, 3 runs (84 to 90 atoms): 92 to 430 s each on 16 vCPUs (AMD EPYC).", "optB88-vdW single point on a slab in our DFT code, with a search for lower electronic states, 3 runs (84 to 90 atoms): 29 to 251 s each on 16 vCPUs (AMD EPYC).", "RPBE single point on a slab in our DFT code, with a search for lower electronic states, 3 runs (84 to 90 atoms): 41 to 256 s each on 16 vCPUs (AMD EPYC).", "searches for saddles and their ends with a learned potential, and not DFT (90 atoms): 27 s on one shared H100.", "rev-vdW-DF2 force constants of an adsorbate by finite differences in our DFT code, 2 runs (90 atoms): 601 to 778 s each on 16 vCPUs (AMD EPYC)."]}